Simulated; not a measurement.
{"series": "CH3C(CH2)CH3* + O* → CH3C(CH2)CH2* + OH*, on the clean faces of conductors", "what_changes": "the face", "about": "These values are gathered from the members' own records, and the series may have further members that aren't given here. A pair of members is compared in the methods that have both. The methods disagree on it if two put it in opposite orders, each by more than any stated margin, and it's otherwise too close to tell if one is within that margin. Signs are counted likewise. A percentage is null where the mean size is within the margin. Agreement between methods doesn't show that they're right.", "quantities": [{"quantity": "the reaction's energy, in eV", "methods_and_checks": ["Plane-wave PAW DFT. rev-vdW-DF2 made the structures and vibrations, from starts that learned potentials proposed, and r²SCAN+rVV10, optB88-vdW and RPBE are single points on those structures. optB88-vdW is close kin to rev-vdW-DF2, so their agreement shows little, and RPBE has no dispersion, so it binds large fragments too weakly. A star marks what is adsorbed. Each fragment is alone in its cell on a clean face, where a film that grows is crowded and rough. Energies are electronic, with no zero-point energy unless they say so. Against 9 binding energies of H, O and small molecules on Ru, Rh and Ir, derived from measurements, the mean absolute error was 0.33 eV (29% of the mean size) in rev-vdW-DF2, 0.49 (43%) in r²SCAN+rVV10, 0.33 (29%) in optB88-vdW and 0.29 (25%) in RPBE. In rev-vdW-DF2, all of them were too strong. RPBE's error is mostly that of NH₃ and two alkanes, which it binds too weakly or not at all. In rev-vdW-DF2, 7 differences between them of over 0.2 eV (0.61 on average) were 25% off, and 100% had the right sign. So rev-vdW-DF2 missed our pass mark (0.2 eV and 25%, with differences under 50% off and 85% right in sign). Trends between faces are barely tested. No measured case had a halogen, a precursor or a large ligand, or was on Mo or a compound."], "members": [{"member": "Mo(110)", "rev-vdW-DF2": 0.22, "r²SCAN+rVV10": 0.15, "optB88-vdW": 0.32, "RPBE": 0.36}, {"member": "Mo(111)", "rev-vdW-DF2": 0.24, "r²SCAN+rVV10": 0.18, "optB88-vdW": 0.2, "RPBE": 0.0}, {"member": "Mo(321)", "rev-vdW-DF2": -0.13, "r²SCAN+rVV10": -0.19, "optB88-vdW": -0.08, "RPBE": -0.1}, {"member": "W(110)", "rev-vdW-DF2": 0.39, "r²SCAN+rVV10": 0.29, "optB88-vdW": 0.51, "RPBE": 0.51}], "agreement": {"margin": 0.05, "all methods but RPBE": {"on_each_member's_sign": {"agree": 4, "disagree": 0}, "on_each_pair's_order": {"agree": 5, "disagree": 0, "too_close_to_tell": 1}}, "all methods": {"on_each_member's_sign": {"agree": 3, "disagree": 0, "too_close_to_tell": 1}, "on_each_pair's_order": {"agree": 5, "disagree": 0, "too_close_to_tell": 1}}, "r²SCAN+rVV10 against rev-vdW-DF2": {"on_each_member's_sign": {"agree": 4, "disagree": 0}, "on_each_pair's_order": {"agree": 5, "disagree": 0, "too_close_to_tell": 1}, "mean_difference": -0.0725, "mean_absolute_difference_as_percent_of_the_mean_size": 29.6, "mean_absolute_difference_in_changes_between_members_as_percent_of_their_mean_size": 8.2}, "optB88-vdW against rev-vdW-DF2": {"on_each_member's_sign": {"agree": 4, "disagree": 0}, "on_each_pair's_order": {"agree": 5, "disagree": 0, "too_close_to_tell": 1}, "mean_difference": 0.0575, "mean_absolute_difference_as_percent_of_the_mean_size": 31.6, "mean_absolute_difference_in_changes_between_members_as_percent_of_their_mean_size": 33.5}, "RPBE against rev-vdW-DF2": {"on_each_member's_sign": {"agree": 3, "disagree": 0, "too_close_to_tell": 1}, "on_each_pair's_order": {"agree": 5, "disagree": 0, "too_close_to_tell": 1}, "mean_difference": 0.0125, "mean_absolute_difference_as_percent_of_the_mean_size": 54.1, "mean_absolute_difference_in_changes_between_members_as_percent_of_their_mean_size": 77.8}}}, {"quantity": "the barrier, as the rise from the reactants to the highest of them, the top and the products, in eV", "methods_and_checks": ["Plane-wave PAW DFT. rev-vdW-DF2 made the structures and vibrations, from starts that learned potentials proposed, and r²SCAN+rVV10, optB88-vdW and RPBE are single points on those structures. optB88-vdW is close kin to rev-vdW-DF2, so their agreement shows little, and RPBE has no dispersion, so it binds large fragments too weakly. A star marks what is adsorbed. Each fragment is alone in its cell on a clean face, where a film that grows is crowded and rough. Energies are electronic, with no zero-point energy unless they say so. Against 15 barriers of small molecules on Ru, Rh, Ir and NiAl, derived from measurements (three are those of functionals that match molecular beams, one of them RPBE), the mean absolute error was 0.41 eV (46% of the mean size) in rev-vdW-DF2, 0.50 (55%) in r²SCAN+rVV10, 0.35 (39%) in optB88-vdW and 0.16 (18%) in RPBE. On average rev-vdW-DF2 put the 7 from the gas 0.56 eV (77%) too low, the 5 splittings on the surface 0.29 eV (31%) too low and the 3 recombinations 0.28 eV (22%) too high. In rev-vdW-DF2, 29 differences between them of over 0.2 eV (0.87 on average) were 58% off, and 86% had the right sign. So rev-vdW-DF2 missed our pass mark (0.2 eV and 25%, with differences under 50% off and 85% right in sign). RPBE met it. Trends between faces are barely tested. No measured case had a halogen, a precursor or a large ligand, or was on Mo or a silicide."], "members": [{"member": "Mo(110)", "rev-vdW-DF2": 1.24, "r²SCAN+rVV10": 1.25, "optB88-vdW": 1.32, "RPBE": 1.34}, {"member": "Mo(111)", "rev-vdW-DF2": 0.75, "r²SCAN+rVV10": 0.76, "optB88-vdW": 0.78, "RPBE": 0.63}, {"member": "Mo(321)", "rev-vdW-DF2": 1.12, "r²SCAN+rVV10": 1.22, "optB88-vdW": 1.23, "RPBE": 1.42}, {"member": "W(110)", "rev-vdW-DF2": 1.33, "r²SCAN+rVV10": 1.39, "optB88-vdW": 1.42, "RPBE": 1.44}], "agreement": {"margin": 0.05, "all methods but RPBE": {"on_each_member's_sign": {"agree": 4, "disagree": 0}, "on_each_pair's_order": {"agree": 5, "disagree": 0, "too_close_to_tell": 1}}, "all methods": {"on_each_member's_sign": {"agree": 4, "disagree": 0}, "on_each_pair's_order": {"agree": 4, "disagree": 1, "too_close_to_tell": 1}}, "r²SCAN+rVV10 against rev-vdW-DF2": {"on_each_member's_sign": {"agree": 4, "disagree": 0}, "on_each_pair's_order": {"agree": 5, "disagree": 0, "too_close_to_tell": 1}, "mean_difference": 0.045, "mean_absolute_difference_as_percent_of_the_mean_size": 4.1, "mean_absolute_difference_in_changes_between_members_as_percent_of_their_mean_size": 17.2}, "optB88-vdW against rev-vdW-DF2": {"on_each_member's_sign": {"agree": 4, "disagree": 0}, "on_each_pair's_order": {"agree": 6, "disagree": 0}, "mean_difference": 0.0775, "mean_absolute_difference_as_percent_of_the_mean_size": 7.0, "mean_absolute_difference_in_changes_between_members_as_percent_of_their_mean_size": 13.4}, "RPBE against rev-vdW-DF2": {"on_each_member's_sign": {"agree": 4, "disagree": 0}, "on_each_pair's_order": {"agree": 4, "disagree": 1, "too_close_to_tell": 1}, "mean_difference": 0.0975, "mean_absolute_difference_as_percent_of_the_mean_size": 14.2, "mean_absolute_difference_in_changes_between_members_as_percent_of_their_mean_size": 68.3}}}]}